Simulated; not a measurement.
{"formula": "AgTa4Se6S2", "space_group": "C2/m", "property": "optical response and colour of a metal", "method": {"name": "r²SCAN+rVV10", "program": "dft", "known_error": "In our tests on 21 metals, its reflectance near 633 nm missed the measured one by 4 percentage points in the median, but by 19 to 28 in copper, TiN and AuAl₂, and in an earlier test by 38 in VN."}, "notes": ["The spectrum is that of independent particles, without local fields or spin–orbit coupling. The free electrons' damping isn't calculated, but taken as 0.1 eV. The transitions between bands are smeared by 0.1 eV, and their lifetimes, which would smooth peaks and dips, are left out.", "A reflectance is a flat surface's at normal incidence, and the colour is that of its mirror reflection in daylight. They and ε are means over polarisations. The film is free-standing and has that mean ε, and the sunlight is AM1.5G. The sphere is far smaller than the wavelength, and a value for a range is a mean over photon energy.", "Local fields would change ε most for light polarised perpendicular to its layers.", "The lowest plasmon is taken as the first energy at which ε₁ rises through zero with an ε₂ under 2, or under 5 if that zero is sharp. The strongest peak of energy loss can lie far higher."], "values": {"unscreened_plasma_energy_of_free_electrons_eV": 2.04, "least_unscreened_plasma_energy_over_polarisations_eV": 0.58, "polarisation_of_plasmon_and_onset": "in the direction in which the crystal conducts best", "lowest_plasmon_eV": 1.1, "interband_onset_eV": null, "width_of_clear_window_above_plasmon_eV": 0.0, "reflectance_percent": {"450 nm": 32, "550 nm": 31, "633 nm": 29, "650 nm": 29}, "permittivity_at_633_nm": {"ε1": 9.8, "ε2": 3.6}, "interband_ε2": {"0.5 eV": 24, "0.75 eV": 5.5, "1 eV": 4.3, "1.25 eV": 4.3, "1.5 eV": 1.8, "2 eV": 3.6, "3 eV": 6.5, "5 eV": 12}, "colour_CIELAB": {"L*": 62, "a*": -3, "b*": -2, "C*": 4}, "sunlight_absorbed_by_an_opaque_piece_percent": 69, "daylight_through_a_10_nm_film_percent": 55, "width_of_hyperbolic_range_eV": 0.68, "absorption_of_a_small_sphere_in_water_um2_per_um3": {"400 to 700 nm": 6.3, "700 to 1350 nm": 6.2}, "mean_interband_ε2_from_800_to_2500_nm": 6.0}, "structure": {"cell": {"a": 27.243, "b": 3.444, "c": 5.969, "beta": 102.45}, "sites": [["Ag", "2a", 0, 0, 0], ["Ta", "4i", 0.1352, 0, 0.1591], ["Ta", "4i", 0.3649, 0, 0.3793], ["Se", "4i", 0.069, 0, 0.4164], ["Se", "4i", 0.3051, 0, 0.9716], ["Se", "4i", 0.4255, 0, 0.0932], ["S", "4i", 0.1922, 0, 0.5323]], "relaxed_in": "r²SCAN+rVV10", "starting_structure": "a calculated one, made by putting other elements into a structure from the Materials Project or the Crystallography Open Database and relaxing it with the learned potential PET-OMat"}, "ground_state": {"method": "r²SCAN+rVV10", "program": "dft", "energy_above_hull_meV_per_atom": 21, "magnetic_order": "none"}, "notes_on_the_results": {"notes": ["The free electrons' plasma energy is 2.04 eV (3.1 along c, 1.5 along b and 0.6 perpendicular to the bc plane). The plasmon is given for light polarised in the direction in which the crystal conducts best. With the transitions between bands, the lowest plasmon lies at 1.10 eV, where that polarisation's ε₁ rises through zero and ε₂, with the free electrons' part, is 2.3. With such a loss a zero counts only if its width is under a fifth of its energy, and this one's width is 0.22 eV, which depends on the assumed damping.", "Up to 8 eV, the mean ε₂ of the transitions between bands has a local peak of 12 at 5.0 eV. For light polarised in the direction in which the crystal conducts best, the ε₂ of the transitions between bands is already over 1 at 0.3 eV, the lowest energy that is looked at, so no onset is given. It is over 1 at the plasmon, so no clear window, in which it would stay under 1, opens there.", "At 633 nm, depending on the polarisation, the reflectance runs from 27 to 30%, a contrast of 3 points.", "Between 0.5 and 5 eV, a small sphere of it in water absorbs with its most prominent peak at 0.98 eV, where its cross-section for each volume is 16 μm² per μm³ and ε is −3.1 + 3.0i for the polarisation that absorbs most. By 5 eV that cross-section has risen further, to 28. The sphere's plasmon needs ε₁ near −3.5 and a small ε₂.", "From 0.3 eV, the lowest energy that is looked at, to 0.98 eV the crystal is hyperbolic: ε₁ is negative for one polarisation and positive for another, and in both larger in size than ε₂. The loss matters least at 0.72 eV, where ε is −15 + 7.4i along c and 11 + 3.3i perpendicular to the bc plane. Its upper end is set by the negative ε₁, and just beyond it ε is −2.8 + 3.0i along c."]}, "run_times": {"this_property": ["r²SCAN+rVV10 single point with independent-particle optics (13 atoms, 240 k-points, 120-point k-mesh for the optics, 189 bands, k·p interpolation between the k-points): 45 s on 16 vCPUs (AMD EPYC)."]}}